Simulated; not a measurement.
{"formula": "C10H9O3N2Cl·H2O", "space_group": "P1", "property": "refractive index and optical absorption", "method": {"name": "r²SCAN+rVV10 by independent particles, moved to HSE06's gap, without excitons, local fields, phonons or spin–orbit coupling", "program": "dft", "known_error": "In our tests on three crystals of molecules or rare-gas atoms the refractive index was 6 to 9% too high, partly because their relaxed cells are denser than the measured ones."}, "notes": ["Local fields, which are strong in a molecule or a molecular ion, would lower the index most along its bonds, and can halve the birefringence, though they hardly changed a carbonate's.", "The onsets rest on HSE06's gap, which is too narrow in such crystals, and leave out excitons, which lower a real edge and so take back much of that error, or reverse it. In our two tests, that gap lay 0.3 and 0.4 eV above the measured edge of absorption.", "Coordinates of k are in the reciprocal axes of the conventional cell.", "The remaining notes are on the crystal's structure and ground state.", "In a crystal of molecules, the gap in r²SCAN+rVV10 was typically 35 to 45% narrower than by G₀W₀ in our tests."], "structure": {"cell": {"a": 6.519, "b": 6.813, "c": 6.961, "alpha": 74.84, "beta": 81.81, "gamma": 61.64}, "sites": [["C", "1a", 0, 0, 0], ["C", "1a", 0.0094, 0.3719, 0.3891], ["C", "1a", 0.0858, 0.3786, 0.8687], ["C", "1a", 0.2097, 0.9764, 0.9059], ["C", "1a", 0.2548, 0.1648, 0.8383], ["C", "1a", 0.4846, 0.1237, 0.7422], ["C", "1a", 0.585, 0.6821, 0.4061], ["C", "1a", 0.7624, 0.4385, 0.458], ["C", "1a", 0.8337, 0.2155, 0.0265], ["C", "1a", 0.8746, 0.4049, 0.9618], ["H", "1a", 0.0366, 0.7355, 0.4407], ["H", "1a", 0.0862, 0.0455, 0.4485], ["H", "1a", 0.1166, 0.527, 0.8232], ["H", "1a", 0.3413, 0.8104, 0.8831], ["H", "1a", 0.3751, 0.472, 0.6105], ["H", "1a", 0.44, 0.6993, 0.3294], ["H", "1a", 0.5127, 0.7511, 0.5393], ["H", "1a", 0.6593, 0.7872, 0.3101], ["H", "1a", 0.7439, 0.5718, 0.9829], ["H", "1a", 0.9078, 0.872, 0.6064], ["H", "1a", 0.9658, 0.8539, 0.0524], ["O", "1a", 0.0561, 0.8137, 0.531], ["O", "1a", 0.0771, 0.5175, 0.3247], ["O", "1a", 0.155, 0.1552, 0.3986], ["O", "1a", 0.6461, 0.9293, 0.7542], ["N", "1a", 0.513, 0.3118, 0.6384], ["N", "1a", 0.727, 0.2713, 0.5628], ["Cl", "1a", 0.5694, 0.2511, 0.1428]], "relaxed_in": "r²SCAN+rVV10", "starting_structure": "a measured one from the Crystallography Open Database"}, "values": {"refractive_index_at_long_wavelengths": 1.81, "electronic_permittivity": 3.29, "refractive_index_at_589_nm": 1.88, "refractive_index_at_589_nm_by_polarisation": {"at 22° from c": 1.53, "at 39° from b": 1.87, "at 32° from a": 2.2}, "birefringence_at_long_wavelengths": 0.555, "birefringence_at_589_nm": 0.669, "abbe_number": 14, "onset_of_direct_absorption_at_1_per_μm_eV": 3.78, "onset_above_band_gap_eV": 0.0, "onset_of_direct_absorption_at_10_per_μm_eV": 3.84, "direct_absorption_at_589_nm_per_μm": 0, "efficiency_of_an_ideal_solar_cell_0.5_μm_thick_by_direct_absorption_percent": 0.3}, "ground_state": {"method": "r²SCAN+rVV10", "program": "dft", "energy_above_hull_meV_per_atom": 255, "magnetic_order": "none"}, "notes_on_the_results": {"notes": ["Every transition is moved up by 0.78 eV, which makes the least direct gap 3.78 eV, as in HSE06. That is also its band gap.", "The transition across r²SCAN+rVV10's least direct gap, at the zone-boundary point k = (0, 0, 0.5), is allowed: its Kane energy 2|p|²/m is 1.12 eV, as a mean over polarisations.", "Some polarisation reaches 1 per μm at 3.78 eV, and at 3.89 eV all of them do, a spread of 0.11 eV. The first polarisation lies at 26° from a and the last at 22° from c, 88° apart.", "Up to 11 eV, the mean ε₂, smoothed by 0.1 eV, has 6 peaks, of which the lowest in energy and the most prominent are 5.5 at 4.2 eV, 3.0 at 5.7 eV, 2.7 at 6.2 eV and 1.3 at 7.9 eV.", "The remaining notes are on the crystal's structure and ground state.", "Its volume ends 5% smaller than in the measured structure from which it began. The calculation leaves out thermal and zero-point expansion."]}, "run_times": {"this_property": ["HSE06 single point with band energies (28 atoms, 3×3×3 k-mesh, bands at 7 k-points): 19 s on 16 vCPUs (AMD EPYC).", "r²SCAN+rVV10 single point with independent-particle optics (28 atoms, 64 k-points, 112 bands, k·p interpolation between the k-points): 29 s on 16 vCPUs (AMD EPYC).", "r²SCAN+rVV10 single point with independent-particle optics (28 atoms, 64 k-points, 1 k-point for the optics, 39 empty bands): 26 s on 16 vCPUs (AMD EPYC).", "Together these used 20 vCPU-minutes."]}}